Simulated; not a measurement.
{"formula": "Zr2NiIn5", "space_group": "P4_2/mnm", "property": "Bader charges", "method": {"name": "r²SCAN, with Bader's analysis of the density", "program": "our DFT code", "known_error": "In our tests on over 100 crystals, our DFT code's and VASP's mean charges of an element differed by 0.01 e in the median, and by about 0.3 e at most, in perchlorates, where our DFT code's match a calculation with all the electrons."}, "notes": ["A Bader charge is not an oxidation state: in a salt it's usually smaller, and in an alloy it also counts how the atoms share the space.", "Our own script averages the atoms' charges, and gives any maximum of the density on a bond between two like atoms of a non-metal or metalloid to those atoms.", "Electrons between the atoms, as in an electride, count as an atom's unless the density has a maximum there."], "structure": {"cell": {"a": 10.087, "c": 6.737}, "sites": [["Zr", "4f", 0.1982, 0.1982, 0], ["Zr", "4g", 0.3377, 0.6623, 0], ["Ni", "4f", 0.3859, 0.3859, 0], ["In", "4e", 0, 0, 0.2031], ["In", "16k", 0.0586, 0.7012, 0.2217]], "relaxed_in": "r²SCAN", "starting_structure": "a calculated one from the Materials Project"}, "values": {"mean_charges_e": {"Zr": 1.19, "Ni": -0.92, "In": -0.29}, "mean_basin_volumes_Å3": {"Zr": 17.2, "Ni": 15.8, "In": 24.2}}, "ground_state": {"method": "r²SCAN", "program": "our DFT code", "energy_above_hull_meV_per_atom": 0, "magnetic_order": "none"}, "run_times": {"this_property": ["Our DFT code, r²SCAN single point with Bader charges (32 atoms, 128 k-points): 57 s on 16 vCPUs (AMD EPYC)."]}}